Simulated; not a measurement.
{"formula": "Ba2AuIn5", "space_group": "Cmcm", "property": "Bader charges", "method": {"name": "r²SCAN, with Bader's analysis of the density", "program": "our DFT code", "known_error": "In our tests on over 100 crystals, our DFT code's and VASP's mean charges of an element differed by 0.01 e in the median, and by about 0.3 e at most, in perchlorates, where our DFT code's match a calculation with all the electrons."}, "notes": ["Sites are numbered by element in the order of the structure's list, and are given only where an element's atoms differ by 0.05 e or more.", "A Bader charge is not an oxidation state: in a salt it's usually smaller, and in an alloy it also counts how the atoms share the space.", "Our own script averages the atoms' charges, and gives any maximum of the density on a bond between two like atoms of a non-metal or metalloid to those atoms.", "Electrons between the atoms, as in an electride, count as an atom's unless the density has a maximum there.", "The values leave out spin–orbit coupling."], "structure": {"cell": {"a": 4.986, "b": 18.821, "c": 10.268}, "sites": [["Ba", "4a", 0, 0, 0], ["Ba", "4c", 0, 0.2001, 0.25], ["Au", "4c", 0, 0.5597, 0.25], ["In", "4c", 0, 0.4133, 0.25], ["In", "8f", 0, 0.1883, 0.6056], ["In", "8f", 0, 0.3546, 0.5274]], "relaxed_in": "r²SCAN", "starting_structure": "a calculated one from the Alexandria database"}, "values": {"mean_charges_e": {"Ba": 1.24, "Au": -1.12, "In": -0.27}, "charges_of_unlike_sites_e": {"Ba1": 1.29, "Ba2": 1.2, "In1": -0.11, "In2": -0.35, "In3": -0.27}, "mean_basin_volumes_Å3": {"Ba": 29.0, "Au": 36.3, "In": 29.3}}, "ground_state": {"method": "r²SCAN", "program": "our DFT code", "energy_above_hull_meV_per_atom": 49, "magnetic_order": "none"}, "run_times": {"this_property": ["Our DFT code, r²SCAN single point with Bader charges (16 atoms, 192 k-points): 24 s on 16 vCPUs (AMD EPYC)."]}}